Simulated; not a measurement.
{"formula": "Sr3Ga2As4", "space_group": "C2/c", "property": "electronic permittivity and Born charges", "method": {"name": "HSE06 perturbation theory, with the ions held, on the structure from r²SCAN+rVV10", "program": "dft", "known_error": "In our tests of HSE06 on 19 crystals without moments, the electronic permittivity was typically 2% from the measured one, and at worst 35% too low."}, "notes": ["Those differ slightly, which adds to the error of any difference between the runs, and can by itself fail a check.", "The indices and the reflectance, at normal incidence, hold well below the gap and above the vibrations, and the polarisability is by Clausius and Mossotti's relation. A single permittivity is a mean over directions, and the single index and the reflectance follow from the mean electronic permittivity. The principal indices are listed lowest first, and the birefringence is their spread.", "Tensors have x along a and y in the plane of a and b, and a Born tensor is that of the atom at its site's listed position, with a row for each direction of the field. An element's sites are numbered in the structure's order.", "The structure's stability wasn't tested in HSE06."], "caution": "Some of these results are doubtful; see the notes after them.", "values": {"electronic_permittivity": 8.89, "refractive_index": 2.98, "principal_refractive_indices": [2.868, 2.998, 3.076], "birefringence": 0.207, "reflectance_below_the_gap": 0.248, "electronic_polarisability_Å3_per_formula_unit": 41.5, "electronic_permittivity_tensor": [[8.32, 0, -0.25], [0, 9.46, 0], [-0.25, 0, 8.9]], "born_charges_e": [{"site": "Sr1", "mean": 2.39, "tensor": [[3.21, 0, 0.16], [0, 1.72, 0], [-0.54, 0, 2.22]]}, {"site": "Sr2", "mean": 2.55, "tensor": [[2.45, 0.32, 0.01], [0.37, 2.96, 0.1], [0.16, 0.3, 2.23]]}, {"site": "Ga", "mean": 2.28, "tensor": [[1.8, 0.19, -0.26], [0.62, 2.82, -0.54], [-0.25, 0.24, 2.21]]}, {"site": "As1", "mean": -3.09, "tensor": [[-3.34, 0.18, -0.12], [-0.07, -3.42, 0.28], [-0.09, 0.23, -2.52]]}, {"site": "As2", "mean": -2.92, "tensor": [[-2.52, 0.14, 0.29], [-0.07, -3.22, 0.12], [0.45, 0.17, -3.03]]}]}, "structure": {"cell": {"a": 13.494, "b": 10.486, "c": 6.786, "beta": 90.34}, "sites": [["Sr", "4e", 0, 0.1003, 0.25], ["Sr", "8f", 0.1231, 0.3727, 0.9656], ["Ga", "8f", 0.2037, 0.1206, 0.583], ["As", "8f", 0.1169, 0.3249, 0.477], ["As", "8f", 0.1563, 0.0848, 0.9282]], "relaxed_in": "r²SCAN+rVV10", "starting_structure": "a calculated one from the Materials Project"}, "ground_state": {"method": "r²SCAN+rVV10", "program": "dft", "energy_above_hull_meV_per_atom": 0, "magnetic_order": "none"}, "notes_on_the_results": {"notes": ["The field's k-mesh was a little too coarse. So HSE06's response is corrected by two thirds of the change that r²SCAN shows from that mesh to a converged one, since HSE06's electronic permittivity changed by about that share in our tests. Uncorrected, the mean electronic permittivity is 8.62.", "Where the gap without exact exchange is narrow or closed, as it is here, HSE06's electronic permittivity can be far off.", "The remaining notes are on the crystal's structure and ground state.", "At its size, the gap in r²SCAN+rVV10 is typically 20 to 40% too narrow, by our tests, and can be under half the real one."]}, "run_times": {"this_property": ["HSE06 single point (18 atoms, 24 k-points): 59 s on 16 vCPUs (Intel Xeon).", "HSE06 DFPT permittivity and Born charges with their ground state (18 atoms, 24 k-points): 36 min on 32 vCPUs (Intel Xeon).", "r²SCAN DFPT permittivity and Born charges with their ground state (18 atoms, 24 k-points): 4.7 min on 16 vCPUs (Intel Xeon).", "r²SCAN DFPT permittivity and Born charges with their ground state (18 atoms, 50 k-points, further k-points of its own for the field's response): 2.5 min on 16 vCPUs (AMD EPYC).", "Together these used 21 vCPU-hours."]}}